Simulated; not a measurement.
{"formula": "V3O5F", "space_group": "Pmn2_1", "property": "surface energy and work function", "of": {"face": "(0 1 3)", "terminations": ["2 O, with O at 0.13 Å beneath it as cut", "O, with OF at 0.18 Å beneath it as cut"]}, "method": {"name": "r²SCAN on a slab", "program": "dft", "known_error": "In our r²SCAN tests on four faces of Fe and Ni, work functions were 0.25 to 1.0 eV too low, and Fe's mean surface energy matched measurement; other magnets' are untested."}, "notes": ["The slab was started in the crystal's magnetic order, and no other was tried at the face.", "The surface stress is rough: in our test on one face of a metal, it went from 0.8 to 1.9 N/m with the mesh and the thickness.", "The moments are sizes, for each element's outermost atoms, however deep those lie. Each is within a sphere whose radius is about 0.4 of its atom's shortest bond, so a change in that bond at the face changes the value by that alone.", "The cut breaks 8.8 V–O (1.76 to 1.97 Å) and 1.8 V–F (2.22 Å) bonds per nm², for the two new faces together.", "The slab's two sides differ, so its energy and stress are their means, and any pair of numbers is in the order of the terminations.", "The slab's atoms weren't shaken in DFT, so any distortion that orders the orbitals at the face may have been missed. In our tests with a U on six faces whose ions have a choice of orbitals, shaking lowered two surface energies, by 12 and 23%.", "The slab is bare and stoichiometric. A learned potential (PET-OMat) chose its cut and starting positions, from which r²SCAN relaxed it, with its middle held. A reconstruction may have been missed, and no other thickness was tried.", "The remaining notes are on the crystal's structure and ground state.", "Without a U, r²SCAN can turn an insulating oxide or halide with moments into a metal.", "r²SCAN can give a metal moments that are too large, or that the real one lacks, and can choose the wrong order."], "caution": "Some of these results are doubtful; see the notes after them.", "values": {"mean_surface_energy_J_per_m2": 0.81, "work_function_eV": [5.29, 5.19], "mean_tensile_surface_stress_averaged_over_directions_N_per_m": 0.9, "outer_atoms_move_out_from_slab_middle_A": [{"O": {"least": -0.07, "greatest": 0.06}}, {"O": -0.07}], "moment_within_spheres_of_topmost_atoms_μB": [{"V": 0.86}, {"V": 1.38}], "their_moment_within_spheres_in_the_crystal_μB": [{"V": 1.1}, {"V": 0.94}]}, "structure": {"cell": {"a": 2.937, "b": 4.548, "c": 13.672}, "sites": [["V", "2a", 0, 0.2068, 0], ["V", "2a", 0, 0.2093, 0.3147], ["V", "2a", 0, 0.2891, 0.657], ["O", "2a", 0, 0.5198, 0.2232], ["O", "2a", 0, 0.5714, 0.5512], ["O", "2a", 0, 0.9276, 0.0896], ["O", "2a", 0, 0.953, 0.4214], ["O", "2a", 0, 0.9744, 0.7556], ["F", "2a", 0, 0.5568, 0.8866]], "relaxed_in": "r²SCAN", "starting_structure": "a calculated one from the Materials Project", "slab": {"atoms": 72, "thickness_A": 12.9, "surface_cell": {"a": 2.94, "b": 19.32, "gamma": 90.0}}}, "ground_state": {"method": "r²SCAN", "program": "dft", "energy_above_hull_meV_per_atom": 6, "magnetic_order": "ferromagnetic"}, "notes_on_the_results": {"notes": ["In r²SCAN+U (U = 1 eV on V) the crystal has a gap of 0.36 eV. Here it's relaxed and cut without the U, which our slabs keep only for closed shells, or for magnets with a clear gap. The slab's d or f electrons may still have settled in other orbitals than the crystal's, which isn't checked directly.", "The remaining notes are on the crystal's structure and ground state.", "The crystal lies 6 meV per atom above another structure of this formula, one from the Materials Project in space group Pmn2_1 too but with its atoms arranged differently."]}, "run_times": {"this_property": ["The learned potential PET-OMat, first guess at the structure, which DFT may not use (18 atoms): 10 s on 4 vCPUs (AMD EPYC).", "The learned potential PET-OMat, screening and relaxations of candidate slabs, 4 runs: from 75 s (at most 96 atoms, 1 face) to 3.8 min (at most 96 atoms, 12 faces) on 16 vCPUs (AMD EPYC), summing to 8.8 min.", "r²SCAN relaxation in a fixed cell, 3 runs (spin-polarised, cell with vacuum): from 71 s (18 atoms, 104 k-points, 9 steps) to 9.8 min (54 atoms, 39 k-points, 11 steps) on 16 vCPUs (AMD EPYC), summing to 20 min.", "r²SCAN single point, 6 runs (spin-polarised): from 71 s (18 atoms, 228 k-points, cell with vacuum) to 8.9 min (72 atoms, 57 k-points, cell with vacuum) on 16 vCPUs (AMD EPYC), summing to 21 min.", "Together these used 13 vCPU-hours.", "These runs were for 3 cuts of its faces together."]}}